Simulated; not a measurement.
{"fragment": "Ru(Me-amd)2(CO)2", "formula": "RuC10H18N4O2", "covered_by": "B*, 40 in the cell, or 23.6 a nm²", "abbreviations": {"Me-amd": "N,N'-dimethylacetamidinate, C4H9N2"}, "face": "Ru(10-15)", "about": "Part of a network of reactions for the thermal atomic layer deposition of Ru on itself. The slab was cut from the crystal at rev-vdW-DF2's lattice (a = 2.711, c = 4.276 Å), and is 7.2 Å thick, with its lowest 50% of atoms held. It has narrow (0001) terraces, between steps of both close-packed sorts. In rev-vdW-DF2's tests of this slab with Cl, CO and an adatom, a finer k-mesh than the energies' moved an energy of adsorption by up to 0.01 eV (0.6%), a wider cell (where the site was the same) by 0.01 eV (0.6%), and more held layers by 0.13 eV (7.0%), where the percentages are of those energies' mean size.", "method": "Plane-wave PAW DFT in our DFT code. rev-vdW-DF2 made the structures and vibrations, from starts that learned potentials proposed, and r²SCAN+rVV10, optB88-vdW and RPBE are single points on those structures. optB88-vdW is close kin to rev-vdW-DF2, so their agreement shows little. RPBE has no dispersion, so it binds large fragments too weakly, to the slab and to each other. A star marks what is adsorbed. Energies are electronic, with no zero-point energy unless they say so. PET-MAD ran with D3 dispersion. The slab is Ru100, with its lowest 50 atoms held, in a cell of 1.69 nm² by 30 Å, with a dipole correction. Its k-mesh is 2×2 shifted for structures and 2×2 shifted for energies, which are extrapolated from a Gaussian smearing of 0.2 eV. Each energy had a search for lower electronic states. rev-vdW-DF2's also tested for a magnet, and the other methods have spin only where it found one. In a bond or a structure the slab's atoms are marked (s) and the layer's (l), and z is from the slab's highest atom under the layer alone. Atoms count as bonded within 1.22 times the sum of their covalent radii plus 0.1 Å, and hollows of different stacking aren't told apart. Wavenumbers are with the slab held still, so by the reduced mass the stretch of a bond to one of its atoms is too low, by up to about half where that atom is much the lighter. The layer is held still too, so the stretch of a heavy atom's bond to one of its light atoms can be several times too low. The layer serves as the surface. Its atoms stay near their places in the lowest arrangement found in which all touch the slab, and none of the slab's moves by over about 1.8 Å. Each energy is taken against that layer alone. Whatever the equation names is added to the whole layer. Whether such a layer would form, or last at a process's temperature, isn't tested here.", "the_layer_alone_in_rev-vdW-DF2": {"copies_by_their_bonds": {"B to 2 Ru": 11, "B to 3 Ru": 11, "B to 4 Ru": 8, "B to 5 Ru": 6, "B to 6 Ru": 3, "B to 1 Ru": 1}, "contacts_of_bonding_length_between_copies": {"B–B": 59}, "copies_under_a_slab_atom": 5, "it_rebuilds_the_face": "It moves atoms of the slab by up to about 1.5 Å."}, "known_errors": ["Against 9 binding energies of H, O and small molecules on Ru, Rh and Ir, derived from measurements, the mean absolute error was 0.33 eV (29% of the mean size) in rev-vdW-DF2, 0.49 (43%) in r²SCAN+rVV10, 0.33 (29%) in optB88-vdW and 0.29 (25%) in RPBE. In rev-vdW-DF2, all of them were too strong. RPBE's error is mostly that of NH₃ and two alkanes, which it binds too weakly or not at all. In rev-vdW-DF2, 7 differences between them of over 0.2 eV (0.61 on average) were 25% off, and 100% had the right sign. So rev-vdW-DF2 missed our pass mark (0.2 eV and 25%, with differences under 50% off and 85% right in sign). Trends between faces are barely tested. No measured case had a halogen, a precursor or a large ligand, or was on Mo or a compound.", "In all 26 whole reactions that were checked against tabulated enthalpies (of metal halides, carbonyls and RuO₄), all four methods put the way from the gaseous precursor to the film too far uphill, by a mean 1.6 to 1.9 eV a molecule (47% to 57% of the mean size). Their spread doesn't show this error, and how it's shared among the steps is unknown.", "That check is of clean faces. Among spectators only two values were checked, water's binding among O on Ru and CO's barrier to burning among O on Rh (with 0.44 of a layer, against the measured 0.5), and the mean absolute error was 0.18 eV (20% of the mean size) in rev-vdW-DF2, 0.33 (37%) in r²SCAN+rVV10, 0.18 (21%) in optB88-vdW and 0.27 (30%) in RPBE. These are too few for a pass.", "A lower arrangement may exist. A fragment that is no step's reactant has seldom had such a start.", "Of 161 random states and tops on covered faces, a search twice as long from another seed found one lower by over 0.1 eV for 29 (18%), by 1.12 eV at most, and only a higher one for 25. It found one for 1 of the 2 that had none.", "In 14 random cases with no spin in the narrower cells, VASP's r²SCAN+rVV10 gave the saddles' heights over their two ends within 0.008 eV of this program's on average (1.0% of their mean size), and 0.04 eV at worst."], "search": "The learned potential PET-MAD relaxed 112 starts, and then 96 changes to the lowest. The starts brought the free molecule down onto the layer, so a lower form may lie behind a barrier. Another learned potential relaxed the lowest again, with more starts. DFT relaxed 3 of the proposed structures.", "reaction": "Ru(Me-amd)2(CO)2(g) → Ru(Me-amd)2(CO)2*", "its_energy_eV": {"covered": {"rev-vdW-DF2": -3.52, "r²SCAN+rVV10": -3.63, "optB88-vdW": -3.72, "RPBE": -1.41, "range": "2.31 eV, 75% of their mean size (0.20 eV without RPBE)", "signs": "agree"}, "clean": {"rev-vdW-DF2": -5.67, "r²SCAN+rVV10": -6.44, "optB88-vdW": -5.54, "RPBE": -1.88}}, "rise_from_the_clean_face_eV": {"rev-vdW-DF2": 2.15, "r²SCAN+rVV10": 2.81, "optB88-vdW": 1.83, "RPBE": 0.47, "range": "2.34 eV, 129% of their mean size (0.98 eV without RPBE)", "signs": "agree"}, "in_rev-vdW-DF2": {"bonded": "N to 1 B; C to 1 B; O to 1 B", "bonded_on_the_clean_face": "Ru to 2 Ru; N to 1 Ru (×3); C to 1 Ru (×3); N to 2 Ru; O to 1 Ru", "bonds_to_the_slab_Å": {"N12–B(l)": [1.55], "C34–B(l)": [1.58], "O35–B(l)": [1.46]}, "own_bonds_Å": {"Ru1–N6": 2.08, "C2–N6": 1.45, "N6–C7": 1.29, "C7–C8": 1.49, "Ru1–N12": 2.34, "C7–N12": 1.44, "N12–C13": 1.48, "Ru1–N21": 2.07, "C17–N21": 1.44, "N21–C22": 1.34, "C22–C23": 1.5, "Ru1–N27": 2.25, "C22–N27": 1.33, "N27–C28": 1.44, "Ru1–C32": 1.82, "C32–O33": 1.17, "Ru1–C34": 1.9, "C34–O35": 1.33}, "bader_charge_e": -1.37, "bader_charges_e": {"Ru1": 1.12, "C2": 0.34, "N6": -1.14, "C7": 0.95, "C8": 0.0, "N12": -1.28, "C13": 0.3, "C17": 0.37, "N21": -1.12, "C22": 1.03, "C23": 0.01, "N27": -1.15, "C28": 0.37, "C32": 0.91, "O33": -1.13, "C34": -0.06, "O35": -1.31}, "work_function_eV": {"the_layer_alone": 5.21, "with_it": 4.31}, "structure_Å": "Ru1 0.00 0.00 3.70; C2 -0.50 3.18 4.20; H3 0.03 4.14 4.10; H4 -0.73 2.99 5.25; H5 -1.45 3.24 3.64; N6 0.26 2.06 3.67; C7 1.45 2.16 3.17; C8 2.34 3.36 3.22; H9 3.34 3.12 2.85; H10 1.95 4.16 2.57; H11 2.41 3.75 4.24; N12 1.84 0.91 2.58; C13 3.21 0.46 2.92; H14 3.41 0.64 3.98; H15 3.27 -0.62 2.72; H16 3.97 0.96 2.29; C17 0.06 -3.22 3.36; H18 -0.36 -3.09 2.35; H19 -0.76 -3.59 4.01; H20 0.83 -4.01 3.30; N21 0.60 -1.97 3.83; C22 1.45 -1.84 4.86; C23 2.23 -2.99 5.43; H24 3.05 -2.64 6.06; H25 2.64 -3.62 4.63; H26 1.57 -3.63 6.05; N27 1.50 -0.58 5.27; C28 2.36 -0.12 6.33; H29 3.43 -0.38 6.17; H30 2.07 -0.52 7.32; H31 2.30 0.97 6.39; C32 -1.52 -0.27 4.66; O33 -2.50 -0.43 5.28; C34 -0.94 -0.18 2.05; O35 -2.05 -0.87 1.85; B(l) 1.50 0.82 1.07; B(l) -0.20 0.27 0.73; B(l) -2.33 -1.13 0.44"}, "notes": ["Ru(Me-amd)2(CO)2* is bound differently on the clean face (Ru to 2 Ru; N to 1 Ru (×3); C to 1 Ru (×3); N to 2 Ru; O to 1 Ru), so the two faces' values are of unlike states."], "doubts": ["Some of these results are doubtful; see the notes after them."], "notes_on_the_results": {"doubts": ["In rev-vdW-DF2 1 of 4 starts of Ru(Me-amd)2(CO)2* on the clean face didn't stay as they were. The lowest of those became Ru(Me-amd)(CO)2* + Me-amd*, 0.19 eV below the given state, which may be short-lived."]}, "run_times": ["a search for a fragment's layers with the learned potential PET-MAD (140 atoms): 4,195 s on 16 vCPUs (Intel Xeon).", "anneals by molecular dynamics, and relaxations with a learned potential, and not DFT (140 atoms): 106 s on one shared H100.", "relaxations with a learned potential, and not DFT, 2 runs (140 to 175 atoms): 2 to 81 s each on one shared H100.", "rev-vdW-DF2 relaxation of a slab in our DFT code, 8 runs (140 to 175 atoms): 233 to 3,082 s each on 16 vCPUs (AMD EPYC, Intel Xeon).", "rev-vdW-DF2 single point on a slab in our DFT code, with a search for lower electronic states, 4 runs (140 to 175 atoms): 123 to 1,915 s each on 16 vCPUs (Intel Xeon).", "a search for a fragment's poses with the learned potential PET-MAD (175 atoms): 3,160 s on 16 vCPUs (AMD EPYC).", "r²SCAN+rVV10 single point on a slab in our DFT code, with a search for lower electronic states, 2 runs (140 to 175 atoms): 367 to 454 s each on 16 vCPUs (AMD EPYC).", "optB88-vdW single point on a slab in our DFT code, with a search for lower electronic states, 2 runs (140 to 175 atoms): 136 to 196 s each on 16 vCPUs (AMD EPYC, Intel Xeon).", "RPBE single point on a slab in our DFT code, with a search for lower electronic states, 2 runs (140 to 175 atoms): 116 to 208 s each on 16 vCPUs (AMD EPYC, Intel Xeon).", "rev-vdW-DF2 force constants of an adsorbate by finite differences in our DFT code, 6 runs (175 atoms): 2,466 to 5,003 s each on 16 vCPUs (AMD EPYC, Intel Xeon)."]}